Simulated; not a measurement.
{"formula": "La2MgIr2Al", "space_group": "Ibam", "property": "relaxed structure and formation energy", "method": {"name": "r²SCAN", "program": "our DFT code", "known_error": "On alloys and other crystals with few anions or none in our tests, it missed measured formation enthalpies by 0.05 eV per atom and volumes by 1.5% on average. Its competing phases and elements may have used any of our builds. Put on one zero, their energies agreed within 0.13 meV per atom in nine of ten, but about one magnetic run in fifty ended in another state."}, "notes": ["A learned potential took the relaxation's first steps, and DFT finished it. No distortion of lower symmetry was looked for, except any that an order of spins or orbitals brings, so the crystal may be unstable against one.", "The values with spin–orbit coupling rest on a further run, with no atom moved. All the others leave it out. In our tests on six compounds, our DFT code and VASP differed by 0.01 eV per atom on average in the coupling's effect on the formation energy.", "The hull is built from a list of measured and predicted phases of these elements, in the same method. Most of those were relaxed by a learned potential and then loosely by DFT, which in a few left the potential's cell as it was.", "In our tests the cohesive energies of 22 transition metals missed by 0.4 eV per atom on average, and a compound carries its elements' errors in proportion.", "The states at the Fermi level are averaged over about 0.1 eV.", "The formation energy is relative to double hcp La, hcp Mg, fcc Ir and fcc Al.", "Our list of phases has no other structure of this formula, so none was compared."], "values": {"formation_energy_eV_per_atom": -0.735, "energy_above_hull_meV_per_atom": 36, "cohesive_energy_eV_per_atom": 5.3, "band_gap_eV": 0.0, "states_at_fermi_level_per_eV_per_atom": 0.62, "unenhanced_sommerfeld_coefficient_mJ_per_K2_per_mol_of_atoms": 1.46, "density_g_per_cm3": 8.96, "volume_Å3_per_atom": 22.04, "magnetic_order": "none", "formation_energy_with_spin_orbit_eV_per_atom": -0.72, "band_gap_with_spin_orbit_eV": 0.0, "states_at_fermi_level_with_spin_orbit_per_eV_per_atom": 0.67, "dimensions_of_bonding": 3, "is_polar": false, "nearest_neighbours_Å": {"Ir–Al": 2.62, "Mg–Ir": 2.75, "La–Ir": 2.97}, "neighbours": {"La": "5 Ir at 2.97 to 3.39 Å, 2 Mg at 3.30 Å, 2 Al at 3.33 Å and 4 La (2 at 3.85 and 2 at 3.87 Å)", "Mg": "4 Ir at 2.75 Å, 2 Al at 2.92 Å, 2 Mg at 2.95 Å and 4 La at 3.30 Å [distorted cuboctahedron]", "Ir": "2 Al at 2.62 Å, 2 Mg at 2.75 Å and 5 La at 2.97 to 3.39 Å", "Al": "4 Ir at 2.62 Å, 2 Mg at 2.92 Å, 2 Al at 2.95 Å and 4 La at 3.33 Å [distorted cuboctahedron]"}, "shortest_distances_of_other_pairs_Å": {"Ir–Ir": 3.98}, "lowest_mixture_of_other_formulas": [{"formula": "LaIrAl", "space_group": "Pnma", "share_of_atoms": 0.5, "formation_energy_eV_per_atom": -0.888, "structure_is_by_analogy": true}, {"formula": "LaMgIr", "space_group": "Pnma", "share_of_atoms": 0.5, "formation_energy_eV_per_atom": -0.655, "structure_is_from": "Alexandria"}], "energy_above_that_mixture_meV_per_atom": 36}, "structure": {"cell": {"a": 5.847, "b": 15.353, "c": 5.891}, "sites": [["La", "8j", 0.2443, 0.1685, 0], ["Mg", "4a", 0, 0, 0.25], ["Ir", "8j", 0.2286, 0.3892, 0], ["Al", "4b", 0.5, 0, 0.25]], "relaxed_in": "r²SCAN", "before_relaxation": {"source": "a calculated one from the Alexandria database", "space_group": "Ibam", "cell": {"a": 5.896, "b": 15.183, "c": 5.951}, "sites": [["La", "8j", 0.2415, 0.17, 0], ["Mg", "4a", 0, 0, 0.25], ["Ir", "8j", 0.2272, 0.3872, 0], ["Al", "4b", 0.5, 0, 0.25]]}}, "notes_on_the_results": {"notes": ["No lower state came from starting with parallel or opposed spins."]}, "run_times": {"relaxation_and_ground_state": ["The learned potential PET-MAD, first guess at the structure, which DFT may not use (12 atoms): 12 s on 4 vCPUs (Intel Xeon).", "Our DFT code, r²SCAN single point, 8 runs (12 atoms): from 17 s (120 k-points, light settings) to 60 s (120 k-points, spin-polarised, light settings) on 4 vCPUs (Intel Xeon), summing to 5.0 min.", "Our DFT code, r²SCAN single point, 4 runs: from 7 s (12 atoms, 120 k-points, spin-polarised, light settings) to 43 s (24 atoms, 72 k-points, spin-polarised, light settings) on 16 vCPUs, summing to 1.7 min.", "Our DFT code, r²SCAN relaxation (12 atoms, 147 k-points, 7 steps): 9 s on 16 vCPUs (AMD EPYC).", "Our DFT code, r²SCAN single point with band energies (12 atoms, 200 k-points, bands at 169 k-points): 11 s on 16 vCPUs (AMD EPYC).", "Our DFT code, r²SCAN single point with density of states (12 atoms, 75 k-points, 600-point k-mesh for the density of states): 7 s on 16 vCPUs (AMD EPYC).", "Our DFT code, r²SCAN+SOC single point with density of states (12 atoms, 75 k-points, 600-point k-mesh for the density of states): 63 s on 16 vCPUs (Intel Xeon).", "Together these used 73 vCPU-minutes."]}}